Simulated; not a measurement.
{"formula": "Ho3NiGe2", "space_group": "Pnma", "property": "orbital make-up of the electronic states", "method": {"name": "r²SCAN, with Löwdin's projections of the states", "program": "our DFT code", "known_error": "In our tests on 61 crystals, our DFT code and VASP agreed within 0.05 eV on a centre and 1 point on a share nine times in ten, but another choice of orbitals often changes a share by 10 to 60% of itself, and typically moves a centre by 0.1 eV, or by 0.3 for an early metal's d and 0.7 for a metal's p."}, "notes": ["Our DFT code projects the states on free atoms' orbitals, made orthogonal by Löwdin's method, and our own script averages over energy, so counts and shares are approximate.", "A shell's centre is the mean energy of the middle 80% of its filled states, over all its element's atoms, and its marks are the means around their 10% and 90% points. Its count includes its share of the bonds, so a formally empty shell has one too.", "Energies are from the Fermi level, and states are counted down to −12 eV, or −17 for Ho 5d, Ge 4s and Ge 4p. A shell may have gaps between its marks, so its centre is a mean and needn't be a level. Weight in a distant band can pull a mark far out, and the centre too.", "Densities of states are of both spins, and are converged to about 5%, except beside narrow peaks and in dips. Those at the Fermi level are averaged over about 0.1 eV, so beside a steep edge they take in its tail.", "The rest of the states lies in shells that aren't named, such as most elements' outer s, or in no orbital, as between the atoms. Most metals' empty p shells aren't projected on, so their neighbours' counts and shares take in part of that weight.", "The d shell of Ho is wide enough to take in part of the neighbours' states, so its weight in the filled states and at the Fermi level can be too high.", "The remaining notes are on the crystal's structure and ground state.", "Ho is calculated as trivalent, with its 4f electrons held in the core, so their moment and levels are left out. Its PAW file is pslibrary's, regenerated with an added f projector that was set by agreement with VASP."], "caution": "The crystal's structure or ground state is in some doubt; see the notes after the results.", "values": {"filled_shells": {"Ho 5d": {"electrons_per_atom": 2.1, "centre_eV": -2.24, "lower_mark_eV": -6.7, "upper_mark_eV": -0.5}, "Ni 3d": {"electrons_per_atom": 8.9, "centre_eV": -2.07, "lower_mark_eV": -3.0, "upper_mark_eV": -1.0}, "Ge 4s": {"electrons_per_atom": 1.3, "centre_eV": -8.69, "lower_mark_eV": -9.4, "upper_mark_eV": -6.4}, "Ge 4p": {"electrons_per_atom": 3.3, "centre_eV": -2.4, "lower_mark_eV": -4.2, "upper_mark_eV": -0.8}}, "states_at_the_fermi_level_per_eV_per_atom": 0.44, "mean_states_per_eV_per_atom_in_ranges_from_the_fermi_level": {"−1.5 to 0 eV": 0.75, "−0.3 to 0 eV": 0.32, "0 to 0.3 eV": 0.55, "0 to 1.5 eV": 0.6}, "shares_at_the_fermi_level_percent": {"Ho 5d": 62, "Ge 4p": 15, "Ni 3d": 11, "Ge 4s": 1, "the rest": 11}, "states_at_the_fermi_level_per_eV_per_atom_of_its_element": {"Ho 5d": 0.54, "Ni 3d": 0.29, "Ge 4s": 0.007, "Ge 4p": 0.2}}, "structure": {"cell": {"a": 11.28, "b": 4.129, "c": 11.184}, "sites": [["Ho", "4c", 0.0583, 0.25, 0.1272], ["Ho", "4c", 0.2204, 0.25, 0.8027], ["Ho", "4c", 0.3806, 0.25, 0.056], ["Ni", "4c", 0.1282, 0.25, 0.3666], ["Ge", "4c", 0.3071, 0.25, 0.4959], ["Ge", "4c", 0.4822, 0.25, 0.8126]], "relaxed_in": "r²SCAN", "starting_structure": "a calculated one from the Materials Project"}, "ground_state": {"method": "r²SCAN", "program": "our DFT code", "energy_above_hull_meV_per_atom": 0, "magnetic_order_without_4f_moments": "ferromagnetic", "kind_of_order_is_decided_in_this_method": false}, "notes_on_the_results": {"notes": ["Within 1.5 eV of the Fermi level the density of states, per eV and atom and averaged over about 0.1 eV, is highest (1.13) at −1.35 eV. Within 1.5 eV of the Fermi level it is lowest (0.30) at −0.15 eV.", "The remaining notes are on the crystal's structure and ground state.", "The magnetic order is undecided, since a rougher run with opposed spins, which are slight within the atomic spheres, ended near or below parallel spins and wasn't followed up. DFT often gives a metal weak moments, outside its 4f shells, that the real one lacks, so this one's may not be real. In the real crystal, ordered 4f spins can induce such weak moments, and set their order."]}, "run_times": {"this_property": ["Our DFT code, r²SCAN single point with density of states (24 atoms, 144 k-points, 576-point k-mesh for the density of states, spin-polarised): 8.2 min on 16 vCPUs (AMD EPYC)."]}}